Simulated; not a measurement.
{"formula": "CeRh3B2", "space_group": "P6/mmm", "property": "a calculation that gave no result", "of": {"calculation": "magnetocrystalline anisotropy", "settings": {"functional": "r2SCAN", "self-consistent": false}}, "method": {"name": "magnetocrystalline anisotropy, for the crystal as relaxed in r²SCAN", "program": "dft"}, "notes": ["The remaining notes are on the crystal's structure and ground state.", "r²SCAN leaves the 4f electron of trivalent Ce at the Fermi level, which can make an insulator a metal. A partly filled 4f shell has several states in r²SCAN, and a calculation can end in one that is up to 0.1 eV per atom above the lowest.", "r²SCAN can give a metal moments that are too large, or that the real one lacks, and can choose the wrong order."], "caution": "The crystal's structure or ground state is in some doubt; see the notes after the results.", "structure": {"cell": {"a": 5.503, "c": 3.047}, "sites": [["Ce", "1a", 0, 0, 0], ["Rh", "3g", 0.5, 0, 0.5], ["B", "2c", "1/3", "2/3", 0]], "relaxed_in": "r²SCAN", "starting_structure": "a measured one from the Crystallography Open Database"}, "ground_state": {"method": "r²SCAN", "program": "dft", "energy_above_hull_meV_per_atom": 0, "magnetic_order": "ferromagnetic", "kind_of_order_is_decided_in_this_method": false}, "notes_on_the_results": {"notes": ["The anisotropy is not settled, since the spins' response to spin–orbit coupling could not be solved.", "The remaining notes are on the crystal's structure and ground state.", "The magnetic order is undecided, since the lowest states are too close to rank with confidence."]}, "run_times": {"this_calculation": ["r²SCAN single point with force-theorem magnetic anisotropy, stopped by an error (6 atoms, 588 k-points, spin-polarised): 20 s on 16 vCPUs (AMD EPYC)."]}}